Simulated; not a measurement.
{"series": "recombinative desorption, as the crystal changes (reaction: CH₃* + H* → CH₄(g); face: (001)-2×1; cover of the other sites: none; site: neighbouring atoms of two dimers in one row)", "what_changes": "the crystal", "about": "These values are gathered from the members' own records, and the series may have further members that aren't given here. A pair of members is compared in the methods that have both. The methods disagree on it if two put it in opposite orders, each by more than any stated margin, and it's otherwise too close to tell if one is within that margin. Signs are counted likewise. A percentage is null where the mean size is within the margin. Agreement between methods doesn't show that they're right.", "quantities": [{"quantity": "the barrier from the lowest earlier minimum on the surface to the saddle, in eV", "methods_and_checks": ["Plane-wave PAW DFT on slabs in the DFT code, with no zero-point terms. A learned potential proposed the structures, r²SCAN+rVV10 converged them, and any other method is a single point on those. This sort of step missed our check against measurements. Against 6 measured barriers to the desorption of H₂ from Si, Ge and diamond, and of HCl and HBr from Ge, with zero-point terms added and the lowest of our mechanisms for each, r²SCAN+rVV10 was off by 0.33 eV on average (15% of their mean size), and too high in 4. On the same structures the error was 0.34 eV (15%) in HSE06-D3(BJ), 0.43 eV (19%) in rev-vdW-DF2, 0.49 eV (21%) in RPBE. Of 8 differences over 0.3 eV between those cases, r²SCAN+rVV10 had the right sign in 8, and was off by 0.63 eV (39%) on average. Most of the references rest on desorption peaks with an assumed prefactor, and are uncertain by about 15%. The largest misses, on diamond, are each for one mechanism. RPBE has no dispersion term, so can put a state that dispersion binds, as it does a large adsorbed molecule, far too high. The methods' agreement is therefore also counted without it."], "members": [{"member": "Ge, at neighbouring atoms of two dimers in one row (Ge–CH₃ and Ge–H)", "r²SCAN+rVV10": 2.63, "HSE06-D3(BJ)": 2.76, "rev-vdW-DF2": 2.49, "RPBE": 2.57}, {"member": "Si, at neighbouring atoms of two dimers in one row (Si–CH₃ and Si–H)", "r²SCAN+rVV10": 2.88, "HSE06-D3(BJ)": 2.83, "rev-vdW-DF2": 2.49, "RPBE": 2.55}], "agreement": {"margin": 0.03, "all methods but RPBE": {"on_each_member's_sign": {"agree": 2, "disagree": 0}, "on_each_pair's_order": {"agree": 0, "disagree": 0, "too_close_to_tell": 1}}, "all methods": {"on_each_member's_sign": {"agree": 2, "disagree": 0}, "on_each_pair's_order": {"agree": 0, "disagree": 0, "too_close_to_tell": 1}}, "HSE06-D3(BJ) against r²SCAN+rVV10": {"on_each_member's_sign": {"agree": 2, "disagree": 0}, "on_each_pair's_order": {"agree": 1, "disagree": 0}, "mean_difference": 0.04, "mean_absolute_difference_as_percent_of_the_mean_size": 3.3, "mean_absolute_difference_in_changes_between_members_as_percent_of_their_mean_size": 72.0}, "rev-vdW-DF2 against r²SCAN+rVV10": {"on_each_member's_sign": {"agree": 2, "disagree": 0}, "on_each_pair's_order": {"agree": 0, "disagree": 0, "too_close_to_tell": 1}, "mean_difference": -0.265, "mean_absolute_difference_as_percent_of_the_mean_size": 9.6, "mean_absolute_difference_in_changes_between_members_as_percent_of_their_mean_size": 100.0}, "RPBE against r²SCAN+rVV10": {"on_each_member's_sign": {"agree": 2, "disagree": 0}, "on_each_pair's_order": {"agree": 0, "disagree": 0, "too_close_to_tell": 1}, "mean_difference": -0.195, "mean_absolute_difference_as_percent_of_the_mean_size": 7.1, "mean_absolute_difference_in_changes_between_members_as_percent_of_their_mean_size": 108.0}}}, {"quantity": "the largest rise on the whole way from the reactants to the products, any desorption included, in eV", "methods_and_checks": ["Plane-wave PAW DFT on slabs in the DFT code, with no zero-point terms. A learned potential proposed the structures, r²SCAN+rVV10 converged them, and any other method is a single point on those. This sort of step missed our check against measurements. Against 6 measured barriers to the desorption of H₂ from Si, Ge and diamond, and of HCl and HBr from Ge, with zero-point terms added and the lowest of our mechanisms for each, r²SCAN+rVV10 was off by 0.33 eV on average (15% of their mean size), and too high in 4. On the same structures the error was 0.34 eV (15%) in HSE06-D3(BJ), 0.43 eV (19%) in rev-vdW-DF2, 0.49 eV (21%) in RPBE. Of 8 differences over 0.3 eV between those cases, r²SCAN+rVV10 had the right sign in 8, and was off by 0.63 eV (39%) on average. Most of the references rest on desorption peaks with an assumed prefactor, and are uncertain by about 15%. The largest misses, on diamond, are each for one mechanism. RPBE has no dispersion term, so can put a state that dispersion binds, as it does a large adsorbed molecule, far too high. The methods' agreement is therefore also counted without it."], "members": [{"member": "Ge, at neighbouring atoms of two dimers in one row (Ge–CH₃ and Ge–H)", "r²SCAN+rVV10": 2.63, "HSE06-D3(BJ)": 2.76, "rev-vdW-DF2": 2.49, "RPBE": 2.57}, {"member": "Si, at neighbouring atoms of two dimers in one row (Si–CH₃ and Si–H)", "r²SCAN+rVV10": 2.88, "HSE06-D3(BJ)": 2.83, "rev-vdW-DF2": 2.49, "RPBE": 2.55}], "agreement": {"margin": 0.03, "all methods but RPBE": {"on_each_member's_sign": {"agree": 2, "disagree": 0}, "on_each_pair's_order": {"agree": 0, "disagree": 0, "too_close_to_tell": 1}}, "all methods": {"on_each_member's_sign": {"agree": 2, "disagree": 0}, "on_each_pair's_order": {"agree": 0, "disagree": 0, "too_close_to_tell": 1}}, "HSE06-D3(BJ) against r²SCAN+rVV10": {"on_each_member's_sign": {"agree": 2, "disagree": 0}, "on_each_pair's_order": {"agree": 1, "disagree": 0}, "mean_difference": 0.04, "mean_absolute_difference_as_percent_of_the_mean_size": 3.3, "mean_absolute_difference_in_changes_between_members_as_percent_of_their_mean_size": 72.0}, "rev-vdW-DF2 against r²SCAN+rVV10": {"on_each_member's_sign": {"agree": 2, "disagree": 0}, "on_each_pair's_order": {"agree": 0, "disagree": 0, "too_close_to_tell": 1}, "mean_difference": -0.265, "mean_absolute_difference_as_percent_of_the_mean_size": 9.6, "mean_absolute_difference_in_changes_between_members_as_percent_of_their_mean_size": 100.0}, "RPBE against r²SCAN+rVV10": {"on_each_member's_sign": {"agree": 2, "disagree": 0}, "on_each_pair's_order": {"agree": 0, "disagree": 0, "too_close_to_tell": 1}, "mean_difference": -0.195, "mean_absolute_difference_as_percent_of_the_mean_size": 7.1, "mean_absolute_difference_in_changes_between_members_as_percent_of_their_mean_size": 108.0}}}, {"quantity": "the reaction energy, in eV", "methods_and_checks": ["Plane-wave PAW DFT on slabs in the DFT code, with no zero-point terms. A learned potential proposed the structures, r²SCAN+rVV10 converged them, and any other method is a single point on those. This sort of step missed our check against measurements. Against 6 measured barriers to the desorption of H₂ from Si, Ge and diamond, and of HCl and HBr from Ge, with zero-point terms added and the lowest of our mechanisms for each, r²SCAN+rVV10 was off by 0.33 eV on average (15% of their mean size), and too high in 4. On the same structures the error was 0.34 eV (15%) in HSE06-D3(BJ), 0.43 eV (19%) in rev-vdW-DF2, 0.49 eV (21%) in RPBE. Of 8 differences over 0.3 eV between those cases, r²SCAN+rVV10 had the right sign in 8, and was off by 0.63 eV (39%) on average. Most of the references rest on desorption peaks with an assumed prefactor, and are uncertain by about 15%. The largest misses, on diamond, are each for one mechanism. RPBE has no dispersion term, so can put a state that dispersion binds, as it does a large adsorbed molecule, far too high. The methods' agreement is therefore also counted without it."], "members": [{"member": "Ge, at neighbouring atoms of two dimers in one row (Ge–CH₃ and Ge–H)", "r²SCAN+rVV10": 0.68, "HSE06-D3(BJ)": 0.61, "rev-vdW-DF2": 0.33, "RPBE": 0.0}, {"member": "Si, at neighbouring atoms of two dimers in one row (Si–CH₃ and Si–H)", "r²SCAN+rVV10": 1.77, "HSE06-D3(BJ)": 1.67, "rev-vdW-DF2": 1.35, "RPBE": 1.0}], "agreement": {"margin": 0.03, "all methods but RPBE": {"on_each_member's_sign": {"agree": 2, "disagree": 0}, "on_each_pair's_order": {"agree": 1, "disagree": 0}}, "all methods": {"on_each_member's_sign": {"agree": 1, "disagree": 0, "too_close_to_tell": 1}, "on_each_pair's_order": {"agree": 1, "disagree": 0}}, "HSE06-D3(BJ) against r²SCAN+rVV10": {"on_each_member's_sign": {"agree": 2, "disagree": 0}, "on_each_pair's_order": {"agree": 1, "disagree": 0}, "mean_difference": -0.085, "mean_absolute_difference_as_percent_of_the_mean_size": 6.9, "mean_absolute_difference_in_changes_between_members_as_percent_of_their_mean_size": 2.8}, "rev-vdW-DF2 against r²SCAN+rVV10": {"on_each_member's_sign": {"agree": 2, "disagree": 0}, "on_each_pair's_order": {"agree": 1, "disagree": 0}, "mean_difference": -0.385, "mean_absolute_difference_as_percent_of_the_mean_size": 31.4, "mean_absolute_difference_in_changes_between_members_as_percent_of_their_mean_size": 6.4}, "RPBE against r²SCAN+rVV10": {"on_each_member's_sign": {"agree": 1, "disagree": 0, "too_close_to_tell": 1}, "on_each_pair's_order": {"agree": 1, "disagree": 0}, "mean_difference": -0.725, "mean_absolute_difference_as_percent_of_the_mean_size": 59.2, "mean_absolute_difference_in_changes_between_members_as_percent_of_their_mean_size": 8.3}}}]}